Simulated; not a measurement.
{"formula": "RbZn2(HPO4)(PO4)", "space_group": "P-1", "property": "Bader charges", "method": {"name": "r²SCAN, with Bader's analysis of the density", "program": "our DFT code", "known_error": "In our tests on over 100 crystals, our DFT code's and VASP's mean charges of an element differed by 0.01 e in the median, and by about 0.3 e at most, in perchlorates, where our DFT code's match a calculation with all the electrons."}, "notes": ["Sites are numbered by element in the order of the structure's list, and are given only where an element's atoms differ by 0.05 e or more.", "A Bader charge is not an oxidation state: in a salt it's usually smaller, and in an alloy it also counts how the atoms share the space.", "Our own script averages the atoms' charges, and gives any maximum of the density on a bond between two like atoms of a non-metal or metalloid to those atoms.", "The remaining notes are on the crystal's structure and ground state.", "The gap in r²SCAN is typically 20 to 30% too narrow, by our tests."], "structure": {"cell": {"a": 5.237, "b": 8.87, "c": 9.76, "alpha": 75.36, "beta": 77.3, "gamma": 73.74}, "sites": [["Rb", "2i", 0.2079, 0.2064, 0.3213], ["Zn", "2i", 0.1144, 0.1166, 0.7734], ["Zn", "2i", 0.3094, 0.3887, 0.8883], ["H", "2i", 0.44, 0.5797, 0.5963], ["P", "2i", 0.17, 0.7443, 0.9506], ["P", "2i", 0.3876, 0.7471, 0.3862], ["O", "2i", 0.0282, 0.2686, 0.9021], ["O", "2i", 0.0706, 0.9046, 0.8528], ["O", "2i", 0.0849, 0.7971, 0.3863], ["O", "2i", 0.1475, 0.6116, 0.8823], ["O", "2i", 0.4285, 0.6951, 0.5493], ["O", "2i", 0.4557, 0.7265, 0.9757], ["O", "2i", 0.4732, 0.3983, 0.6844], ["O", "2i", 0.4834, 0.1119, 0.6801]], "relaxed_in": "r²SCAN", "starting_structure": "a measured one from the Crystallography Open Database"}, "values": {"mean_charges_e": {"Rb": 0.91, "Zn": 1.41, "H": 0.66, "P": 3.88, "O": -1.52}, "charges_of_unlike_sites_e": {"O1": -1.49, "O2": -1.53, "O3": -1.53, "O4": -1.53, "O5": -1.48, "O6": -1.53, "O7": -1.52, "O8": -1.53}, "mean_basin_volumes_Å3": {"Rb": 26.9, "Zn": 11.1, "H": 1.4, "P": 2.8, "O": 17.3}}, "ground_state": {"method": "r²SCAN", "program": "our DFT code", "energy_above_hull_meV_per_atom": 0, "magnetic_order": "none"}, "notes_on_the_results": {"notes": ["The basins leave out 7% of the cell, where the density is under 0.001 electrons per bohr³."]}, "run_times": {"this_property": ["Our DFT code, r²SCAN single point with Bader charges (28 atoms, 112 k-points): 28 s on 16 vCPUs (AMD EPYC)."]}}